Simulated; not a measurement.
{"formula": "Zr5TiRu4", "space_group": "P4/mmm", "property": "relaxed structure and formation energy", "method": {"name": "r²SCAN", "program": "dft", "known_error": "On alloys and other crystals with few anions or none in our tests, it missed measured formation enthalpies by 0.05 eV per atom and volumes by 1.5% on average. Its competing phases and elements may have used any of our builds. Put on one zero, their energies agreed within 0.13 meV per atom in nine of ten, but about one magnetic run in fifty ended in another state."}, "notes": ["A learned potential took the relaxation's first steps, and DFT finished it. No distortion of lower symmetry was looked for, except any that an order of spins or orbitals brings, so the crystal may be unstable against one.", "The hull is built from a list of measured and predicted phases of these elements, in the same method. Most of those were relaxed by a learned potential and then loosely by DFT, which in a few left the potential's cell as it was.", "In our tests the cohesive energies of 22 transition metals missed by 0.4 eV per atom on average, and a compound carries its elements' errors in proportion.", "The states at the Fermi level are averaged over about 0.1 eV.", "A label such as Zr1 counts that element's sites, in the structure's order.", "The formation energy is relative to ω-Zr (lower in r²SCAN than its usual form), ω-Ti (lower in r²SCAN than its usual form) and hcp Ru.", "Our list of phases has no other structure of this formula, so none was compared.", "r²SCAN can give a metal moments that are too large, or that the real one lacks, and can choose the wrong order."], "structure": {"cell": {"a": 3.272, "c": 16.732}, "sites": [["Zr", "1a", 0, 0, 0], ["Zr", "2g", 0, 0, 0.195], ["Zr", "2g", 0, 0, 0.3892], ["Ti", "1d", 0.5, 0.5, 0.5], ["Ru", "2h", 0.5, 0.5, 0.0973], ["Ru", "2h", 0.5, 0.5, 0.2914]], "relaxed_in": "r²SCAN", "before_relaxation": {"source": "a calculated one from the Alexandria database", "space_group": "P4/mmm", "cell": {"a": 3.271, "c": 16.929}, "sites": [["Zr", "1a", 0, 0, 0], ["Zr", "2g", 0, 0, 0.1947], ["Zr", "2g", 0, 0, 0.3879], ["Ti", "1d", 0.5, 0.5, 0.5], ["Ru", "2h", 0.5, 0.5, 0.0972], ["Ru", "2h", 0.5, 0.5, 0.2909]]}}, "values": {"formation_energy_eV_per_atom": -0.564, "energy_above_hull_meV_per_atom": 35, "cohesive_energy_eV_per_atom": 6.4, "band_gap_eV": 0.0, "states_at_fermi_level_per_eV_per_atom": 0.43, "unenhanced_sommerfeld_coefficient_mJ_per_K2_per_mol_of_atoms": 1.01, "density_g_per_cm3": 8.42, "volume_Å3_per_atom": 17.91, "magnetic_order": "antiferromagnetic", "kind_of_order_is_decided_in_this_method": true, "net_moment_μB_per_formula_unit": 0.0, "dimensions_of_bonding": 3, "is_polar": false, "nearest_neighbours_Å": {"Zr–Ru": 2.82, "Zr–Ti": 2.96}, "neighbours": {"Zr1": "8 Ru at 2.83 Å and 6 Zr (2 at 3.26 and 4 at 3.27 Å)", "Zr2": "8 Ru (4 at 2.82 and 4 at 2.83 Å) and 6 Zr (1 at 3.25, 1 at 3.26 and 4 at 3.27 Å)", "Zr3": "4 Ru at 2.83 Å, 4 Ti at 2.96 Å and 6 Zr (1 at 3.25, 4 at 3.27 and 1 at 3.71 Å)", "Ti": "8 Zr at 2.96 Å and 4 Ti at 3.27 Å", "Ru1": "8 Zr at 2.83 Å and 6 Ru (1 at 3.25, 1 at 3.26 and 4 at 3.27 Å)", "Ru2": "8 Zr (4 at 2.82 and 4 at 2.83 Å) and 5 Ru (1 at 3.25 and 4 at 3.27 Å)"}, "shortest_distances_of_other_pairs_Å": {"Ti–Ru": 3.49}, "lowest_mixture_of_other_formulas": [{"formula": "ZrRu", "space_group": "Pm-3m", "share_of_atoms": 0.6, "formation_energy_eV_per_atom": -0.72, "structure_is_from": "the Materials Project"}, {"formula": "TiRu", "space_group": "Pm-3m", "share_of_atoms": 0.2, "formation_energy_eV_per_atom": -0.839, "structure_is_from": "the Materials Project"}, {"formula": "Zr", "share_of_atoms": 0.2}], "energy_above_that_mixture_meV_per_atom": 35}, "run_times": {"relaxation_and_ground_state": ["The learned potential PET-MAD, first guess at the structure, which DFT may not use (10 atoms): 10 s on 4 vCPUs (Intel Xeon).", "r²SCAN single point, 7 runs (10 atoms): from 12 s (50 k-points, spin-polarised) to 68 s (484 k-points, spin-polarised) on 4 vCPUs (AMD EPYC), summing to 3.5 min.", "r²SCAN single point, 8 runs (spin-polarised): from 16 s (20 atoms, 128 k-points, light settings) to 91 s (40 atoms, 256 k-points) on 16 vCPUs (AMD EPYC), summing to 4.2 min.", "r²SCAN relaxation, 7 runs (spin-polarised): from 20 s (10 atoms, 256 k-points, 5 steps) to 1.7 min (40 atoms, 81 k-points, 5 steps) on 16 vCPUs (AMD EPYC), summing to 5.5 min.", "r²SCAN single point with band energies (20 atoms, 512 k-points, bands at 91 k-points, spin-polarised): 76 s on 16 vCPUs (AMD EPYC).", "Together these used 3.2 vCPU-hours."]}}